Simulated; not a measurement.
{"formula": "Ca3Al2As4", "space_group": "C2/c", "property": "band gap", "method": {"name": "HSE06, without phonons or spin–orbit coupling, but for the values that name the coupling", "program": "dft", "known_error": "In our tests on 150 semiconductors to which it gave 1 to 4 eV, HSE06 missed the measured gap by 0.3 eV on average, and was up to about 1 eV too narrow in ionic ones."}, "structure": {"cell": {"a": 12.982, "b": 10.108, "c": 6.636, "beta": 90.79}, "sites": [["Ca", "4e", 0, 0.0988, 0.25], ["Ca", "8f", 0.1214, 0.372, 0.9758], ["Al", "8f", 0.2038, 0.1241, 0.5891], ["As", "8f", 0.1115, 0.3294, 0.4763], ["As", "8f", 0.1544, 0.088, 0.9381]], "relaxed_in": "r²SCAN", "starting_structure": "a calculated one from the Materials Project"}, "values": {"band_gap_eV": 1.73, "gap_type": "direct", "valence_top_at": "Γ", "conduction_bottom_at": "Γ", "least_direct_gap_eV": 1.73, "band_gap_with_spin_orbit_eV": 1.71}, "ground_state": {"method": "r²SCAN", "program": "dft", "energy_above_hull_meV_per_atom": 0, "band_gap_eV": 1.44, "magnetic_order": "none"}, "notes_on_the_results": {"notes": ["The gap with spin–orbit coupling is HSE06's, less the 0.02 eV that the coupling takes from the gap in r²SCAN on this structure."]}, "run_times": {"this_property": ["HSE06 single point with band energies (18 atoms, 36 k-points, bands at 1 k-point): 28 s on 32 vCPUs (AMD EPYC).", "r²SCAN+SOC single point with band energies (18 atoms, 24 k-points, with a search for the band edges over many further k-points): 20 s on 16 vCPUs (AMD EPYC).", "Together these used 20 vCPU-minutes.", "Of these, the runs added for a study of the band edges with spin–orbit coupling (methods run: r²SCAN+SOC) used 5.3 vCPU-minutes.", "A calculation may also rest on runs that weren't added for it."]}}